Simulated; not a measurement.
{"fragment": "HI", "formula": "HI", "covered_by": "O*, 18 in the cell, or 14.5 a nm²", "face": "tetragonal MoSi₂(112)", "about": "Part of a network of reactions for the thermal atomic layer deposition of MoSi2 on itself. The slab was cut from the crystal at rev-vdW-DF2's lattice (a = 3.215, c = 7.867 Å), and is 8.3 Å thick, with its lowest 57% of atoms held and Si outermost. In rev-vdW-DF2 it had the lowest surface energy of 19 endings of 9 low-index faces that aren't polar, each in its smallest cell, at chemical potentials midway between those of the film's equilibria with its two neighbouring solids. In rev-vdW-DF2's tests of this slab with Cl, CO and an adatom, a finer k-mesh than the energies' moved an energy of adsorption by up to 0.02 eV (1.8%), a wider cell (where the site was the same) by 0.03 eV (2.3%), and more held layers by 0.09 eV (7.4%), where the percentages are of those energies' mean size. Its outer atoms shift off their symmetric places, in patterns that lie within 0.02 eV a cell of one another. The film is taken to be this form of the crystal, though it may grow in another, or be amorphous.", "method": "Plane-wave PAW DFT in our DFT code. rev-vdW-DF2 made the structures and vibrations, from starts that learned potentials proposed, and r²SCAN+rVV10, optB88-vdW and RPBE are single points on those structures. optB88-vdW is close kin to rev-vdW-DF2, so their agreement shows little. RPBE has no dispersion, so it binds large fragments too weakly, to the slab and to each other. A star marks what is adsorbed. Energies are electronic, with no zero-point energy unless they say so. PET-MAD ran with D3 dispersion. The slab is Mo24Si60, with its lowest 48 atoms held, in a cell of 1.24 nm² by 27.5 Å, with a dipole correction. Its k-mesh is 2×2 shifted for structures and 3×3 for energies, which are extrapolated from a Gaussian smearing of 0.2 eV. Each energy had a search for lower electronic states. rev-vdW-DF2's also tested for a magnet, and the other methods have spin only where it found one. In a bond or a structure the slab's atoms are marked (s) and the layer's (l), and z is from the slab's highest atom under the layer alone. Atoms count as bonded within 1.22 times the sum of their covalent radii plus 0.1 Å, and hollows of different stacking aren't told apart. Wavenumbers are with the slab held still, so by the reduced mass the stretch of a bond to one of its atoms is too low, by up to about half where that atom is much the lighter. The layer is held still too, so the stretch of a heavy atom's bond to one of its light atoms can be several times too low. The layer's copies are spectators, and whatever the equation names is added to them. Every structure has that same count, which stay whole on the slab but are arranged anew, and its energy is taken against the layer alone, as its own search arranged it, which needn't be the lowest way. What is added can squeeze the spectators into the rest of a small cell, which can cost more than on a wide face at this coverage. Only a metal atom that is added, bare or in a complex, may bond to spectators, and not if one of its ligands is their like. Any other bond to one counts as another species, and so as another step. Whether such a layer would form, or last at a process's temperature, isn't tested here.", "the_layer_alone_in_rev-vdW-DF2": {"copies_by_their_bonds": {"O to 2 Si": 11, "O to 1 Mo and 2 Si": 6, "O to 1 Mo and 1 Si": 1}, "it_rebuilds_the_face": "It moves atoms of the slab by up to about 1.6 Å."}, "known_errors": ["Against 9 binding energies of H, O and small molecules on Ru, Rh and Ir, derived from measurements, the mean absolute error was 0.33 eV (29% of the mean size) in rev-vdW-DF2, 0.49 (43%) in r²SCAN+rVV10, 0.33 (29%) in optB88-vdW and 0.29 (25%) in RPBE. In rev-vdW-DF2, all of them were too strong. RPBE's error is mostly that of NH₃ and two alkanes, which it binds too weakly or not at all. In rev-vdW-DF2, 7 differences between them of over 0.2 eV (0.61 on average) were 25% off, and 100% had the right sign. So rev-vdW-DF2 missed our pass mark (0.2 eV and 25%, with differences under 50% off and 85% right in sign). Trends between faces are barely tested. No measured case had a halogen, a precursor or a large ligand, or was on Mo or a compound.", "That check is of clean faces. Among spectators only two values were checked, water's binding among O on Ru and CO's barrier to burning among O on Rh (with 0.44 of a layer, against the measured 0.5), and the mean absolute error was 0.18 eV (20% of the mean size) in rev-vdW-DF2, 0.33 (37%) in r²SCAN+rVV10, 0.18 (21%) in optB88-vdW and 0.27 (30%) in RPBE. These are too few for a pass.", "A lower arrangement may exist. A fragment that is no step's reactant has seldom had such a start.", "Of 161 random states and tops on covered faces, a search twice as long from another seed found one lower by over 0.1 eV for 29 (18%), by 1.12 eV at most, and only a higher one for 25. It found one for 1 of the 2 that had none.", "In 14 random cases with no spin in the narrower cells, VASP's r²SCAN+rVV10 gave the saddles' heights over their two ends within 0.008 eV of this program's on average (1.0% of their mean size), and 0.04 eV at worst."], "search": "The learned potential PET-MAD relaxed 68 starts, and then 32 changes to the lowest. One more had DFT's state on the clean face, held while the spectators settled. Some were set aside, as it bonded to a spectator (20 starts); one of the slab's atoms left its site (11 starts); it broke up (8 starts); two spectators came within bonding distance (3 starts). Another learned potential relaxed the lowest again. DFT relaxed 7 of the proposed structures. The given state is from one that was taken from the path of a step.", "reaction": "HI(g) → HI*", "its_energy_eV": {"covered": {"rev-vdW-DF2": -0.67, "r²SCAN+rVV10": -0.73, "optB88-vdW": -0.83, "RPBE": -0.18, "range": "0.65 eV, 108% of their mean size (0.16 eV without RPBE)", "signs": "agree"}}, "in_rev-vdW-DF2": {"bonded": "I to 1 Si", "bonds_to_the_slab_Å": {"I1–Si(s)": [2.86]}, "own_bonds_Å": {"I1–H2": 1.64}, "bader_charge_e": 0.19, "bader_charges_e": {"I1": 0.18, "H2": 0.01}, "work_function_eV": {"the_layer_alone": 6.2, "with_it": 5.29}, "wavenumbers_cm-1": "32 39 70 203 454 2090", "to_the_nearest_spectators_Å": ["H2–O(l) 2.37", "I1–O(l) 3.36", "I1–O(l) 3.43"], "structure_Å": "I1 0.00 0.00 1.92; H2 0.90 1.29 1.46; Si(s) -0.73 -0.45 -0.81; O(l) 1.72 3.06 0.11; O(l) 0.99 -0.75 -1.20; O(l) -1.05 -2.16 -0.53"}, "notes": ["So that value says nothing of the layer's effect, and isn't given."], "doubts": ["Some of these results are doubtful; see the notes after them."], "notes_on_the_results": {"doubts": ["HI*, with the layer, moves an atom of the slab by about 1.91 Å, so it doesn't simply lie on the face as that was cut.", "In rev-vdW-DF2 1 of 7 starts of HI* didn't stay as they were. The lowest of those became H* + I*, 0.28 eV below the given state, which may be short-lived."]}, "run_times": ["a search for a fragment's layers with the learned potential PET-MAD (105 atoms): 2,355 s on 16 vCPUs (AMD EPYC).", "anneals by molecular dynamics, and relaxations with a learned potential, and not DFT (102 atoms): 101 s on one shared H100.", "relaxations with a learned potential, and not DFT, 2 runs (102 to 104 atoms): 1 to 2 s each on one shared H100.", "rev-vdW-DF2 relaxation of a slab in our DFT code, 11 runs (102 to 104 atoms): 39 to 381 s each on 16 vCPUs (AMD EPYC, Intel Xeon).", "rev-vdW-DF2 single point on a slab in our DFT code, with a search for lower electronic states, 4 runs (102 to 104 atoms): 21 to 321 s each on 16 vCPUs (AMD EPYC).", "a search for a fragment's poses with the learned potential PET-MAD (86 atoms): 153 s on 16 vCPUs (AMD EPYC).", "a search for a fragment's poses among spectators with the learned potential PET-MAD (104 atoms): 995 s on 16 vCPUs (Intel Xeon).", "a search for spectators' places around a held fragment with the learned potential PET-MAD (104 atoms): 476 s on 16 vCPUs (AMD EPYC).", "r²SCAN+rVV10 single point on a slab in our DFT code, with a search for lower electronic states, 2 runs (102 to 104 atoms): 133 s each on 16 vCPUs (AMD EPYC).", "optB88-vdW single point on a slab in our DFT code, with a search for lower electronic states, 2 runs (102 to 104 atoms): 46 to 69 s each on 16 vCPUs (AMD EPYC, Intel Xeon).", "RPBE single point on a slab in our DFT code, with a search for lower electronic states, 2 runs (102 to 104 atoms): 44 to 73 s each on 16 vCPUs (Intel Xeon).", "rev-vdW-DF2 force constants of an adsorbate by finite differences in our DFT code (104 atoms): 152 s on 16 vCPUs (AMD EPYC)."]}